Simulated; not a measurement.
{"material": "amorphous SiO₂/largely crystalline HfO₂ with an oxide layer of Ge", "family": "dipole layers between amorphous silica and largely crystalline hafnia", "design": {"dopant": "Ge", "codopant": null, "share": 50}, "added_cations_1e14_per_cm2": {"Ge": 7.26}, "method": "Learned potentials made this structure. NEP89 quenched the two films, and PET-MAD relaxed them, and then, with every mass set to 25 u, melted the middle of the stack at 5000 K, held it at 3200 K for 4.5 ps, cooled it to 1400 K in 9 ps and then to 100 K, and relaxed it. r²SCAN at 500 eV (PAW, Γ point, dipole correction) then relaxed it for up to 12 steps, towards 0.12 eV/Å. Atoms tagged 0 stayed where the potentials put them, and those tagged 2 moved as one body. The undoped stacks' and crystalline oxides' values were calculated beforehand in the DFT code, with the same PAW files. A threshold shift is the vacuum step of a blank, which is the same stack with a layer of HfO₂, less this stack's.", "check_against_measurements": "This method missed its check: for six elements, differences between mean shifts were 0.32 V off, where 0.25 was allowed and predicting no change gives 0.44. That supports a large change's direction, and not its size. The other quantities are unchecked. No measured shift was compared for Ge.", "limits": "There is no silicon channel, gate metal or fixed charge, and the layer was put at the interface by hand. The potentials have no explicit long-range electrostatics. PET-MAD's energies favour large dipoles more than r²SCAN's do, so it probably exaggerates differences between layers. The slab's free faces can set its gap. The melt's height is fixed by an assumed volume for each oxide, which the added thickness mostly repeats.", "note": "This is one small glass. Its step scatters from glass to glass by 0.6 to 1.2 V, depending on the layer, so only the mean of many is a prediction. A state's shares are as the DFT code divides it among the atoms, and another division would give other shares.", "zero_of_the_shifts": "The blank only adds HfO₂ to HfO₂, which should shift nothing, yet its vacuum step lies 0.26 ± 0.05 V from that of the stack with no layer, for an unknown cause. So the zero of these shifts is unsure by about that much, and those from the blank were mostly more negative than the measured ones.", "threshold_shift_of_all_cells_V": {"mean": 0.011, "standard_error": 0.078, "cells": 122, "mean_from_the_stack_with_no_layer": 0.277}, "r2SCAN": {"vacuum_step_hafnia_less_silica_eV": -2.372, "slab_gap_eV": 3.954, "highest_filled_state_shares": {"O": 0.96, "Si": 0.0, "Hf": 0.02, "Ge": 0.01}, "lowest_empty_state_shares": {"O": 0.5, "Si": 0.0, "Hf": 0.28, "Ge": 0.21}, "threshold_shift_V": 0.373, "largest_force_left_eV_per_angstrom": 0.104, "dopants": {"Ge": {"effective_coordination_number": 4.2, "oxygen_bond_angstrom": 1.784, "share_of_its_oxygens_on_Si": 0.23, "share_of_its_oxygens_on_Hf": 0.67}}, "Si_O_Si_bridges": 44, "oxygens_on_one_Si": 8, "O_O_bonds": 0}, "HSE06_on_that_structure": {"vacuum_step_hafnia_less_silica_eV": -2.52, "slab_gap_eV": 5.074}, "structure_from_the_learned_potentials": {"cell_angstrom": [10.5, 10.5, 29.0], "elements": "O O O O Si O O Si O O O Si O O Si O O Si O O O O O O O O O O Si O Si O Si O O Si O Si O O O O Si O Si O O Si O O Si Si Si O O Si O O O O O Si Si O Si Si O Si Si Si O O O O O O O O O O O Hf Hf O Hf Hf O O O O O O O O O O O O O Hf O Hf O Hf O O O Hf O O O O Hf O O O O O Hf O Hf O Hf Hf Hf Hf Hf Hf Hf Hf O O O Hf Hf O O Hf O O O Hf O Hf Ge O O O O Ge Ge Ge O O O O Ge O O O O Ge O O Ge Ge O O", "tags": "101111010100111100110011010010011000100010010101010101110000000101001001112111112221212111222121222222121211122211112212112111112122122222221112111111111111111111111111", "positions_angstrom": [[1.009, 1.986, 9.817], [8.316, 8.392, 5.421], [4.854, 4.139, 12.036], [4.044, 1.856, 12.98], [3.565, 0.504, 12.226], [6.696, 8.482, 15.346], [6.318, 6.711, 5.243], [5.295, 2.905, 12.999], [1.421, 1.264, 5.497], [6.664, 2.205, 12.432], [6.534, 1.057, 5.922], [5.37, 5.598, 5.935], [5.007, 8.923, 10.134], [4.485, 5.097, 9.534], [8.741, 8.884, 11.496], [0.343, 3.394, 11.909], [9.181, 1.003, 5.563], [1.27, 0.757, 8.794], [6.58, 0.694, 10.051], [9.361, 2.75, 13.973], [0.269, 9.429, 5.698], [5.67, 9.144, 5.73], [8.243, 7.466, 12.097], [3.241, 7.368, 9.139], [2.613, 5.385, 7.538], [8.904, 4.994, 12.602], [7.86, 4.992, 8.099], [8.038, 2.604, 7.28], [5.165, 5.341, 11.006], [3.978, 0.631, 5.698], [2.709, 4.539, 6.154], [9.194, 6.068, 10.145], [3.808, 7.905, 10.576], [3.137, 3.019, 6.451], [5.168, 0.045, 7.995], [8.206, 8.943, 8.322], [1.248, 9.905, 9.651], [0.126, 0.5, 6.08], [1.202, 4.577, 5.561], [2.591, 0.856, 7.867], [6.786, 5.504, 11.011], [9.595, 8.329, 7.743], [6.825, 8.054, 6.004], [4.479, 6.743, 11.484], [2.78, 1.459, 6.366], [4.059, 0.651, 10.647], [8.992, 4.563, 5.759], [8.26, 5.972, 11.487], [10.44, 6.802, 5.769], [10.339, 3.445, 16.684], [10.389, 5.257, 6.242], [1.328, 9.549, 11.234], [3.793, 6.082, 8.378], [10.352, 9.082, 11.713], [9.39, 3.553, 9.693], [10.04, 3.984, 13.195], [3.939, 5.173, 5.266], [8.042, 10.459, 7.756], [7.034, 8.044, 7.633], [0.086, 0.824, 7.693], [4.993, 6.322, 7.335], [9.786, 8.22, 6.128], [7.77, 4.099, 6.749], [8.319, 8.928, 9.918], [9.235, 4.966, 8.968], [5.183, 10.471, 9.65], [6.305, 4.276, 6.091], [5.329, 0.082, 6.372], [10.248, 2.584, 10.639], [7.97, 1.132, 6.644], [10.423, 5.112, 7.876], [2.472, 8.401, 11.342], [7.79, 3.469, 16.412], [7.47, 5.144, 19.036], [5.71, 7.121, 23.703], [9.802, 7.194, 20.168], [4.77, 3.647, 19.942], [5.38, 4.38, 17.225], [4.446, 0.183, 20.125], [1.34, 6.201, 16.502], [8.473, 1.869, 21.941], [1.753, 8.866, 23.329], [4.339, 0.118, 22.23], [10.181, 0.228, 15.641], [9.587, 3.619, 22.23], [5.449, 5.527, 19.296], [5.751, 5.364, 21.747], [3.88, 9.161, 18.242], [6.901, 5.774, 14.836], [6.536, 7.439, 18.647], [8.152, 7.115, 23.755], [2.9, 0.117, 23.754], [3.224, 5.368, 21.942], [1.806, 10.44, 19.764], [0.46, 7.119, 23.701], [9.927, 3.428, 20.029], [5.71, 3.617, 23.705], [0.502, 8.865, 21.744], [2.901, 3.617, 23.757], [1.752, 5.367, 23.329], [8.152, 0.116, 23.753], [7.005, 8.866, 23.331], [7.861, 10.009, 12.278], [1.753, 1.865, 23.329], [1.773, 7.189, 19.424], [0.501, 5.368, 21.743], [9.808, 0.175, 20.087], [0.512, 8.831, 19.505], [4.625, 7.19, 20.169], [3.224, 1.868, 21.941], [8.475, 8.866, 21.94], [8.472, 5.368, 21.939], [8.484, 6.909, 18.587], [7.442, 2.518, 19.118], [1.906, 3.675, 19.317], [1.974, 9.35, 14.678], [8.151, 3.619, 23.757], [5.751, 1.859, 21.747], [2.767, 7.298, 17.417], [0.5, 1.858, 21.745], [3.418, 3.453, 17.866], [7.075, 10.473, 20.037], [7.003, 1.865, 23.331], [5.573, 8.938, 19.54], [9.099, 1.859, 15.677], [0.928, 5.39, 19.723], [0.626, 1.79, 19.495], [8.767, 3.723, 18.25], [4.338, 3.618, 22.233], [5.811, 1.811, 19.681], [2.901, 7.117, 23.755], [5.752, 8.865, 21.747], [6.767, 10.164, 17.735], [9.589, 0.118, 22.228], [7.004, 5.367, 23.331], [3.224, 8.867, 21.94], [0.46, 3.619, 23.699], [4.339, 7.119, 22.23], [5.711, 0.118, 23.703], [0.46, 0.117, 23.701], [9.146, 8.975, 18.395], [0.326, 8.951, 15.616], [2.089, 1.57, 18.01], [9.589, 7.118, 22.228], [8.374, 0.077, 18.79], [1.94, 0.299, 12.098], [5.544, 3.394, 14.529], [8.588, 6.605, 16.712], [4.722, 10.363, 15.684], [7.526, 1.033, 11.487], [6.436, 10.1, 15.973], [7.898, 7.209, 15.24], [4.497, 1.637, 18.114], [3.575, 5.604, 18.299], [9.176, 1.449, 11.075], [0.551, 4.752, 14.217], [6.382, 4.325, 15.754], [9.391, 7.927, 14.648], [9.398, 1.441, 18.009], [9.991, 5.409, 18.418], [7.429, 0.858, 15.355], [1.0, 4.572, 15.906], [4.178, 9.728, 13.09], [3.778, 7.75, 15.751], [3.233, 0.302, 18.648], [3.722, 9.22, 14.757], [2.534, 3.77, 16.179], [1.174, 8.735, 17.484]]}, "structure_after_r2SCAN": {"cell_angstrom": [10.5, 10.5, 29.0], "elements": "O O O O Si O O Si O O O Si O O Si O O Si O O O O O O O O O O Si O Si O Si O O Si O Si O O O O Si O Si O O Si O O Si Si Si O O Si O O O O O Si Si O Si Si O Si Si Si O O O O O O O O O O O Hf Hf O Hf Hf O O O O O O O O O O O O O Hf O Hf O Hf O O O Hf O O O O Hf O O O O O Hf O Hf O Hf Hf Hf Hf Hf Hf Hf Hf O O O Hf Hf O O Hf O O O Hf O Hf Ge O O O O Ge Ge Ge O O O O Ge O O O O Ge O O Ge Ge O O", "tags": "101111010100111100110011010010011000100010010101010101110000000101001001112111112221212111222121222222121211122211112212112111112122122222221112111111111111111111111111", "positions_angstrom": [[1.01, 1.991, 9.808], [8.316, 8.392, 5.421], [4.824, 4.145, 11.941], [3.995, 1.892, 12.906], [3.521, 0.567, 12.11], [6.526, 8.733, 15.066], [6.318, 6.711, 5.243], [5.243, 2.937, 12.92], [1.421, 1.264, 5.497], [6.635, 2.232, 12.42], [6.534, 1.057, 5.922], [5.37, 5.598, 5.935], [4.975, 8.968, 10.16], [4.447, 5.084, 9.51], [8.708, 8.921, 11.493], [0.338, 3.491, 11.81], [9.181, 1.003, 5.563], [1.27, 0.757, 8.794], [6.56, 0.716, 10.054], [9.361, 2.857, 13.831], [0.269, 9.429, 5.698], [5.67, 9.144, 5.73], [8.146, 7.505, 12.051], [3.254, 7.386, 9.121], [2.613, 5.385, 7.538], [8.793, 5.025, 12.502], [7.86, 4.992, 8.099], [8.038, 2.604, 7.28], [5.126, 5.371, 10.956], [3.978, 0.631, 5.698], [2.709, 4.539, 6.154], [9.176, 6.102, 10.111], [3.784, 7.929, 10.563], [3.137, 3.019, 6.451], [5.168, 0.045, 7.995], [8.206, 8.943, 8.322], [1.216, 9.895, 9.631], [0.126, 0.5, 6.08], [1.202, 4.577, 5.561], [2.591, 0.856, 7.867], [6.734, 5.554, 10.908], [9.595, 8.329, 7.743], [6.825, 8.054, 6.004], [4.448, 6.759, 11.465], [2.78, 1.459, 6.366], [4.008, 0.723, 10.545], [8.992, 4.563, 5.759], [8.185, 6.027, 11.402], [10.44, 6.802, 5.769], [10.241, 3.683, 16.526], [10.389, 5.257, 6.242], [1.296, 9.546, 11.21], [3.793, 6.082, 8.378], [10.324, 9.087, 11.714], [9.354, 3.542, 9.664], [9.997, 4.1, 13.051], [3.939, 5.173, 5.266], [8.042, 10.459, 7.756], [7.034, 8.044, 7.633], [0.086, 0.824, 7.693], [4.993, 6.322, 7.335], [9.786, 8.22, 6.128], [7.77, 4.099, 6.749], [8.308, 8.965, 9.918], [9.235, 4.966, 8.968], [5.168, 10.497, 9.631], [6.305, 4.276, 6.091], [5.329, 0.082, 6.372], [10.242, 2.599, 10.599], [7.97, 1.132, 6.644], [10.423, 5.112, 7.876], [2.434, 8.398, 11.328], [7.698, 3.759, 16.143], [7.323, 5.434, 18.804], [5.544, 7.42, 23.42], [9.639, 7.481, 19.893], [4.618, 3.928, 19.673], [5.268, 4.677, 17.006], [4.274, 0.476, 19.846], [1.185, 6.464, 16.293], [8.307, 2.169, 21.657], [1.587, 9.166, 23.046], [4.173, 0.417, 21.947], [10.082, 0.4, 15.443], [9.42, 3.919, 21.946], [5.31, 5.826, 19.04], [5.585, 5.664, 21.464], [3.692, 9.436, 17.983], [6.71, 6.005, 14.554], [6.371, 7.71, 18.4], [7.986, 7.415, 23.472], [2.734, 0.417, 23.47], [3.058, 5.667, 21.658], [1.632, 10.737, 19.472], [0.293, 7.419, 23.418], [9.777, 3.736, 19.756], [5.544, 3.916, 23.421], [0.336, 9.165, 21.461], [2.735, 3.916, 23.474], [1.586, 5.666, 23.046], [7.986, 0.416, 23.47], [6.839, 9.166, 23.047], [7.852, 10.06, 12.278], [1.587, 2.165, 23.046], [1.612, 7.464, 19.197], [0.335, 5.667, 21.46], [9.64, 0.47, 19.82], [0.354, 9.114, 19.231], [4.449, 7.493, 19.884], [3.057, 2.168, 21.657], [8.309, 9.166, 21.657], [8.306, 5.668, 21.656], [8.315, 7.199, 18.31], [7.292, 2.794, 18.837], [1.748, 3.954, 19.06], [1.9, 9.453, 14.487], [7.985, 3.918, 23.474], [5.585, 2.159, 21.464], [2.63, 7.547, 17.217], [0.334, 2.158, 21.462], [3.297, 3.729, 17.63], [6.909, 10.769, 19.799], [6.837, 2.165, 23.048], [5.411, 9.23, 19.258], [9.004, 2.028, 15.521], [0.747, 5.671, 19.446], [0.473, 2.097, 19.205], [8.602, 4.031, 17.983], [4.172, 3.918, 21.95], [5.663, 2.105, 19.406], [2.735, 7.416, 23.471], [5.585, 9.165, 21.464], [6.586, 10.388, 17.515], [9.423, 0.418, 21.945], [6.838, 5.667, 23.048], [3.057, 9.167, 21.657], [0.294, 3.919, 23.416], [4.172, 7.419, 21.947], [5.545, 0.418, 23.42], [0.294, 0.417, 23.418], [8.965, 9.257, 18.142], [0.206, 9.123, 15.362], [1.954, 1.868, 17.741], [9.423, 7.418, 21.945], [8.202, 0.355, 18.549], [1.901, 0.333, 12.025], [5.43, 3.507, 14.429], [8.348, 6.851, 16.443], [4.56, 10.575, 15.484], [7.513, 1.075, 11.469], [6.278, 10.33, 15.748], [7.71, 7.445, 14.941], [4.368, 1.911, 17.834], [3.42, 5.861, 18.067], [9.171, 1.477, 11.078], [0.443, 4.974, 14.036], [6.256, 4.574, 15.526], [9.225, 8.153, 14.417], [9.232, 1.706, 17.749], [9.821, 5.719, 18.137], [7.307, 1.083, 15.188], [0.874, 4.82, 15.715], [4.167, 9.775, 12.925], [3.721, 7.898, 15.582], [3.081, 0.591, 18.371], [3.649, 9.339, 14.576], [2.418, 4.044, 15.95], [1.005, 8.965, 17.242]]}, "run_times": ["melt and quench of 2 cells with the learned potential PET-MAD, 64 runs (168 atoms): 2,081 to 5,471 s each on 4 vCPUs (AMD EPYC, Intel Xeon).", "r²SCAN relaxation, 127 runs (168 atoms): 105 to 749 s each on 16 vCPUs (AMD EPYC, Intel Xeon).", "HSE06 single point, 4 runs (168 atoms): 431 to 1,491 s each on 16 vCPUs (AMD EPYC, Intel Xeon)."]}